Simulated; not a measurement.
{"formula": "Sb2O5", "space_group": "C2/c", "property": "shifts of the vibrations at Γ with pressure", "method": {"name": "harmonic modes at Γ, from force constants by perturbation theory in r²SCAN, in cells with 2% less and more volume, with the shape and atoms relaxed", "program": "The DFT code, with our own scripts for the modes and their slopes", "known_error": "In our tests on 14 insulators without moments, half of 62 measured slopes, all under 10 cm⁻¹ per GPa, were met within 0.4, and nine in ten within 1.1."}, "notes": ["A Grüneisen parameter is −d ln ν/d ln V, and a slope is that times the frequency over the bulk modulus, both at zero pressure and 0 K.", "In our tests, two codes' Grüneisen parameters differed by up to 0.15 for lines above 170 cm⁻¹, and mostly by up to 0.4 for those from 90 to 150, and none under 90 was compared. For a line near 90 cm⁻¹ that pressure softens fast, they were −5.9 and −4.4.", "Polar modes are taken at their transverse frequencies.", "The cell's angles change too, so the axes' changes needn't add up to the volume's.", "The values leave out spin–orbit coupling.", "The remaining notes are on the crystal's structure and ground state.", "The gap in r²SCAN is typically 20 to 30% too narrow, by our tests."], "values": {"highest_mode_slope_cm-1_per_GPa": 4.3, "highest_mode_gruneisen_parameter": 0.75, "least_gruneisen_parameter_of_modes_from_50_cm-1": -0.05, "modes": [{"frequency_cm-1": 118, "symmetry": "Ag", "allowed_in": "Raman", "gruneisen_parameter": 0.9, "slope_cm-1_per_GPa": 0.7, "kinetic_energy_and_motion": "Sb 89%"}, {"frequency_cm-1": 119, "symmetry": "Bg", "allowed_in": "Raman", "gruneisen_parameter": 1.3, "slope_cm-1_per_GPa": 1.0, "kinetic_energy_and_motion": "Sb 89%"}, {"frequency_cm-1": 141, "symmetry": "Bg", "allowed_in": "Raman", "gruneisen_parameter": 0.7, "slope_cm-1_per_GPa": 0.6, "kinetic_energy_and_motion": "Sb 93%"}, {"frequency_cm-1": 181, "symmetry": "Ag", "allowed_in": "Raman", "gruneisen_parameter": 1.05, "slope_cm-1_per_GPa": 1.3, "kinetic_energy_and_motion": "Sb 63%, O 37%"}, {"frequency_cm-1": 194, "symmetry": "Bu", "allowed_in": "infrared", "gruneisen_parameter": 0.33, "slope_cm-1_per_GPa": 0.4, "kinetic_energy_and_motion": "O 93%"}, {"frequency_cm-1": 199, "symmetry": "Au", "allowed_in": "infrared", "gruneisen_parameter": -0.05, "slope_cm-1_per_GPa": -0.1, "kinetic_energy_and_motion": "Sb 84%, O 16%"}, {"frequency_cm-1": 221, "symmetry": "Ag", "allowed_in": "Raman", "gruneisen_parameter": 0.83, "slope_cm-1_per_GPa": 1.2, "kinetic_energy_and_motion": "O 60%, Sb 40%"}, {"frequency_cm-1": 222, "symmetry": "Bu", "allowed_in": "infrared", "gruneisen_parameter": 0.11, "slope_cm-1_per_GPa": 0.2, "kinetic_energy_and_motion": "O 77%, Sb 23%"}, {"frequency_cm-1": 228, "symmetry": "Bg", "allowed_in": "Raman", "gruneisen_parameter": 0.74, "slope_cm-1_per_GPa": 1.1, "kinetic_energy_and_motion": "O 95%"}, {"frequency_cm-1": 233, "symmetry": "Au", "allowed_in": "infrared", "gruneisen_parameter": 1.2, "slope_cm-1_per_GPa": 1.9, "kinetic_energy_and_motion": "O 81%, Sb 19%"}, {"frequency_cm-1": 239, "symmetry": "Bu", "allowed_in": "infrared", "gruneisen_parameter": 1.25, "slope_cm-1_per_GPa": 2.0, "kinetic_energy_and_motion": "Sb 63%, O 37%"}, {"frequency_cm-1": 271, "symmetry": "Au", "allowed_in": "infrared", "gruneisen_parameter": 0.42, "slope_cm-1_per_GPa": 0.8, "kinetic_energy_and_motion": "O 58%, Sb 42%"}, {"frequency_cm-1": 281, "symmetry": "Ag", "allowed_in": "Raman", "gruneisen_parameter": 1.36, "slope_cm-1_per_GPa": 2.5, "kinetic_energy_and_motion": "O 55%, Sb 45%"}, {"frequency_cm-1": 287, "symmetry": "Bg", "allowed_in": "Raman", "gruneisen_parameter": 0.58, "slope_cm-1_per_GPa": 1.1, "kinetic_energy_and_motion": "Sb 74%, O 26%"}, {"frequency_cm-1": 316, "symmetry": "Bu", "allowed_in": "infrared", "gruneisen_parameter": 1.02, "slope_cm-1_per_GPa": 2.1, "kinetic_energy_and_motion": "O 94%"}, {"frequency_cm-1": 326, "symmetry": "Bg", "allowed_in": "Raman", "gruneisen_parameter": 1.07, "slope_cm-1_per_GPa": 2.3, "kinetic_energy_and_motion": "O 99%"}, {"frequency_cm-1": 327, "symmetry": "Ag", "allowed_in": "Raman", "gruneisen_parameter": 0.6, "slope_cm-1_per_GPa": 1.3, "kinetic_energy_and_motion": "O 90%"}, {"frequency_cm-1": 338, "symmetry": "Au", "allowed_in": "infrared", "gruneisen_parameter": 1.41, "slope_cm-1_per_GPa": 3.2, "kinetic_energy_and_motion": "O 57%, Sb 43%"}, {"frequency_cm-1": 407, "symmetry": "Bu", "allowed_in": "infrared", "gruneisen_parameter": 1.0, "slope_cm-1_per_GPa": 2.7, "kinetic_energy_and_motion": "O 71%, Sb 29%"}, {"frequency_cm-1": 420, "symmetry": "Bg", "allowed_in": "Raman", "gruneisen_parameter": 0.88, "slope_cm-1_per_GPa": 2.5, "kinetic_energy_and_motion": "O 96%"}, {"frequency_cm-1": 432, "symmetry": "Ag", "allowed_in": "Raman", "gruneisen_parameter": 1.53, "slope_cm-1_per_GPa": 4.4, "kinetic_energy_and_motion": "O 75%, Sb 25%"}, {"frequency_cm-1": 446, "symmetry": "Au", "allowed_in": "infrared", "gruneisen_parameter": 1.64, "slope_cm-1_per_GPa": 4.9, "kinetic_energy_and_motion": "O 90%; stretches Sb–O"}, {"frequency_cm-1": 450, "symmetry": "Bg", "allowed_in": "Raman", "gruneisen_parameter": 1.28, "slope_cm-1_per_GPa": 3.9, "kinetic_energy_and_motion": "O 79%, Sb 21%"}, {"frequency_cm-1": 470, "symmetry": "Au", "allowed_in": "infrared", "gruneisen_parameter": 1.63, "slope_cm-1_per_GPa": 5.1, "kinetic_energy_and_motion": "O 96%; stretches Sb–O"}, {"frequency_cm-1": 486, "symmetry": "Bu", "allowed_in": "infrared", "gruneisen_parameter": 2.24, "slope_cm-1_per_GPa": 7.2, "kinetic_energy_and_motion": "O 95%; stretches Sb–O"}, {"frequency_cm-1": 487, "symmetry": "Ag", "allowed_in": "Raman", "gruneisen_parameter": 1.17, "slope_cm-1_per_GPa": 3.8, "kinetic_energy_and_motion": "O 88%"}, {"frequency_cm-1": 490, "symmetry": "Au", "allowed_in": "infrared", "gruneisen_parameter": 1.54, "slope_cm-1_per_GPa": 5.0, "kinetic_energy_and_motion": "O 84%, Sb 16%"}, {"frequency_cm-1": 495, "symmetry": "Bg", "allowed_in": "Raman", "gruneisen_parameter": 1.25, "slope_cm-1_per_GPa": 4.1, "kinetic_energy_and_motion": "O 97%; stretches Sb–O"}, {"frequency_cm-1": 517, "symmetry": "Bu", "allowed_in": "infrared", "gruneisen_parameter": 1.02, "slope_cm-1_per_GPa": 3.5, "kinetic_energy_and_motion": "O 93%; stretches Sb–O"}, {"frequency_cm-1": 540, "symmetry": "Ag", "allowed_in": "Raman", "gruneisen_parameter": 0.93, "slope_cm-1_per_GPa": 3.4, "kinetic_energy_and_motion": "O 93%; stretches Sb–O"}, {"frequency_cm-1": 583, "symmetry": "Au", "allowed_in": "infrared", "gruneisen_parameter": 0.98, "slope_cm-1_per_GPa": 3.8, "kinetic_energy_and_motion": "O 96%; stretches Sb–O"}, {"frequency_cm-1": 584, "symmetry": "Ag", "allowed_in": "Raman", "gruneisen_parameter": 1.66, "slope_cm-1_per_GPa": 6.5, "kinetic_energy_and_motion": "O 97%; stretches Sb–O"}, {"frequency_cm-1": 657, "symmetry": "Bg", "allowed_in": "Raman", "gruneisen_parameter": 1.47, "slope_cm-1_per_GPa": 6.4, "kinetic_energy_and_motion": "O 99%; stretches Sb–O"}, {"frequency_cm-1": 734, "symmetry": "Bg", "allowed_in": "Raman", "gruneisen_parameter": 1.11, "slope_cm-1_per_GPa": 5.4, "kinetic_energy_and_motion": "O 94%; stretches Sb–O"}, {"frequency_cm-1": 774, "symmetry": "Bu", "allowed_in": "infrared", "gruneisen_parameter": 0.86, "slope_cm-1_per_GPa": 4.5, "kinetic_energy_and_motion": "O 94%; stretches Sb–O"}, {"frequency_cm-1": 787, "symmetry": "Ag", "allowed_in": "Raman", "gruneisen_parameter": 0.88, "slope_cm-1_per_GPa": 4.6, "kinetic_energy_and_motion": "O 94%; stretches Sb–O"}, {"frequency_cm-1": 801, "symmetry": "Bu", "allowed_in": "infrared", "gruneisen_parameter": 0.91, "slope_cm-1_per_GPa": 4.8, "kinetic_energy_and_motion": "O 97%; stretches Sb–O"}, {"frequency_cm-1": 859, "symmetry": "Bg", "allowed_in": "Raman", "gruneisen_parameter": 0.73, "slope_cm-1_per_GPa": 4.2, "kinetic_energy_and_motion": "O 97%; stretches Sb–O"}, {"frequency_cm-1": 862, "symmetry": "Au", "allowed_in": "infrared", "gruneisen_parameter": 0.75, "slope_cm-1_per_GPa": 4.3, "kinetic_energy_and_motion": "O 97%; stretches Sb–O"}], "bulk_modulus_GPa": 150, "percent_change_of_axes_for_1_percent_of_volume": {"a": 0.29, "b": 0.4, "c": 0.26}}, "structure": {"cell": {"a": 12.697, "b": 4.807, "c": 5.447, "beta": 103.74}, "sites": [["Sb", "8f", 0.1381, 0.241, 0.2805], ["O", "4e", 0, 0.4191, 0.25], ["O", "8f", 0.1029, 0.0848, 0.951], ["O", "8f", 0.2026, 0.4209, 0.6234]], "relaxed_in": "r²SCAN", "starting_structure": "a measured one from the Crystallography Open Database"}, "ground_state": {"method": "r²SCAN", "program": "dft", "energy_above_hull_meV_per_atom": 0, "magnetic_order": "none"}, "notes_on_the_results": {"notes": ["A separate calculation of its harmonic spectrum, by frozen waves, found no imaginary mode at its own wavevectors."]}, "run_times": {"this_property": ["r²SCAN relaxation in a fixed cell, 7 runs (14 atoms, 240 k-points): from 8 s (1 step) to 22 s (5 steps) on 16 vCPUs, summing to 1.8 min.", "r²SCAN DFPT Γ-point phonons with their ground state, 3 runs (14 atoms, 162 k-points): 32 to 34 s each on 16 vCPUs (AMD EPYC), summing to 99 s.", "Together these used 54 vCPU-minutes."]}}